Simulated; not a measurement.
{"fragment": "Al(N(CH3)3)", "formula": "AlC3H9N", "face": "CoAl(110)", "about": "Part of a network of reactions for the thermal atomic layer deposition of CoAl on itself. The slab was cut from the crystal at rev-vdW-DF2's lattice (a = 2.839 Å), and is 6.2 Å thick, with its lowest 50% of atoms held and Al and Co outermost. It's the face that NiAl and RhAl have lowest in rev-vdW-DF2, and its surface energy is 5% above that of CoAl's own lowest, (210), at the middle of the film's range of chemical potentials. In rev-vdW-DF2's tests of this slab with Cl, CO and an adatom, a finer k-mesh than the energies' moved an energy of adsorption by up to 0.02 eV (0.8%), a wider cell (where the site was the same) by 0.006 eV (0.3%), and more held layers by 0.04 eV (1.9%), where the percentages are of those energies' mean size. The clean slab has no moment in rev-vdW-DF2, but r²SCAN+rVV10 has a magnetic state that is 41 meV an atom lower, which isn't used.", "method": "Plane-wave PAW DFT. rev-vdW-DF2 made the structures and vibrations, from starts that learned potentials proposed, and r²SCAN+rVV10, optB88-vdW and RPBE are single points on those structures. optB88-vdW is close kin to rev-vdW-DF2, so their agreement shows little, and RPBE has no dispersion, so it binds large fragments too weakly. A star marks what is adsorbed. Each fragment is alone in its cell on a clean face, where a film that grows is crowded and rough. Energies are electronic, with no zero-point energy unless they say so. The slab is Al32Co32, with its lowest 32 atoms held, in a cell of 0.91 nm² by 25 Å, with a dipole correction. Its k-mesh is 2×2 shifted for structures and 3×3 shifted for energies, which are extrapolated from a Gaussian smearing of 0.2 eV. Each energy had a search for lower electronic states. rev-vdW-DF2's also tested for a magnet, and the other methods have spin only where it found one. Free molecules and solids were relaxed in rev-vdW-DF2 too, in cells and meshes of their own, and each method has one cutoff for them and the slab. Atoms count as bonded within 1.22 times the sum of their covalent radii plus 0.1 Å, and hollows of different stacking aren't told apart. Wavenumbers are with the slab held still, so by the reduced mass the stretch of a bond to one of its atoms is too low, by up to about half where that atom is much the lighter.", "search": "The learned potential PET-MAD relaxed 112 starts, which were made by docking it at random sites. It then tried 96 changes to the lowest. Another learned potential relaxed 144 more starts. DFT relaxed 4 of the proposed structures.", "known_errors": ["Against 9 binding energies of H, O and small molecules on Ru, Rh and Ir, derived from measurements, the mean absolute error was 0.33 eV (29% of the mean size) in rev-vdW-DF2, 0.49 (43%) in r²SCAN+rVV10, 0.33 (29%) in optB88-vdW and 0.29 (25%) in RPBE. In rev-vdW-DF2, all of them were too strong. RPBE's error is mostly that of NH₃ and two alkanes, which it binds too weakly or not at all. In rev-vdW-DF2, 7 differences between them of over 0.2 eV (0.61 on average) were 25% off, and 100% had the right sign. So rev-vdW-DF2 missed our pass mark (0.2 eV and 25%, with differences under 50% off and 85% right in sign). Trends between faces are barely tested. No measured case had a halogen, a precursor or a large ligand, or was on Mo or a compound.", "In all 26 whole reactions that were checked against tabulated enthalpies (of metal halides, carbonyls and RuO₄), all four methods put the way from the gaseous precursor to the film too far uphill, by a mean 1.6 to 1.9 eV a molecule (47% to 57% of the mean size). Their spread doesn't show this error, and how it's shared among the steps is unknown.", "A random 75 early fragments were searched again, about three times as hard and from another seed. In rev-vdW-DF2 that found a state over 0.1 eV lower (3% of a mean formation energy) in 6 of them, by at most 0.8 eV. The larger ones among them had had about 50 to 65 starts on PET-MAD, where later ones have 112."], "formation_energy_eV": {"reaction": "Al(solid) + 3 CH4(g) + NH3(g) → Al(N(CH3)3)* + 3 H2(g)", "rev-vdW-DF2": 0.6, "r²SCAN+rVV10": 0.67, "optB88-vdW": 0.52, "RPBE": 1.92, "range": "1.40 eV, 151% of their mean size (0.15 eV without RPBE)", "signs": "agree"}, "in_rev-vdW-DF2": {"bonded": "Al to 2 Al and 2 Co", "bonds_to_the_slab_Å": {"Al1–Co(s)": [2.26, 2.26], "Al1–Al(s)": [2.69, 2.69]}, "own_bonds_Å": {"Al1–N6": 2.03, "C2–N6": 1.49, "N6–C7": 1.49, "N6–C11": 1.49}, "bader_charge_e": 1.18, "bader_charges_e": {"Al1": 1.24, "C2": 0.28, "N6": -1.16, "C7": 0.28, "C11": 0.27}, "work_function_eV": {"clean": 5.0, "with_it": 2.6}, "d_band_centre_of_the_bonded_atoms_when_clean_eV": -0.72, "largest_move_of_a_slab_atom_Å": 0.13, "wavenumbers_cm-1": "33 39 47 137 140 151 234 242 254 279 281 400 405 406 523 787 978 980 1037 1080 1080 1217 1227 1228 1393 1394 1424 1429 1430 1433 1452 1453 1460 2921 2924 2928 3006 3007 3009 3030 3035 3036", "structure_Å": "Al1 0.00 0.00 1.60; C2 -0.32 -1.27 4.17; H3 -0.39 -1.22 5.27; H4 0.52 -1.92 3.88; H5 -1.24 -1.67 3.74; N6 -0.08 0.10 3.63; C7 1.20 0.65 4.13; H8 2.03 -0.01 3.84; H9 1.37 1.64 3.68; H10 1.16 0.74 5.23; C11 -1.21 1.00 3.98; H12 -1.04 1.99 3.54; H13 -2.14 0.59 3.56; H14 -1.29 1.08 5.07; Al(s) 1.71 -1.21 -0.09; Al(s) -1.71 1.20 -0.10; Co(s) -0.83 -1.17 -0.16; Co(s) 0.82 1.17 -0.16"}, "run_times": ["a search for a fragment's poses with the learned potential PET-MAD (78 atoms): 561 s on 16 vCPUs (AMD EPYC).", "relaxations with a learned potential, and not DFT (78 atoms): 26 s on one shared H100.", "rev-vdW-DF2 relaxation of a slab, 5 runs (64 to 78 atoms): 17 to 267 s each on 16 vCPUs (AMD EPYC).", "rev-vdW-DF2 single point on a slab, with a search for lower electronic states, 3 runs (64 to 78 atoms): 11 to 412 s each on 16 vCPUs (AMD EPYC).", "r²SCAN+rVV10 single point on a slab, with a search for lower electronic states, 2 runs (64 to 78 atoms): 66 to 128 s each on 16 vCPUs (AMD EPYC).", "optB88-vdW single point on a slab, with a search for lower electronic states, 2 runs (64 to 78 atoms): 23 to 37 s each on 16 vCPUs (AMD EPYC).", "RPBE single point on a slab, with a search for lower electronic states, 2 runs (64 to 78 atoms): 18 to 43 s each on 16 vCPUs (AMD EPYC).", "rev-vdW-DF2 force constants of an adsorbate by finite differences in the DFT code, 3 runs (78 atoms): 367 to 419 s each on 16 vCPUs (AMD EPYC)."]}